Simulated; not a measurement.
{"material": "Fm-3m Rh₂P(111) on Fm-3m PaN(111)", "family": "joints between two conductors", "design": {"substrate": "PaN", "film": "Rh2P", "fit": 1}, "method": "One abrupt interface between two stoichiometric slabs in vacuum, at 0 K, with the film strained to the substrate. Indices are on the axes of each space group's standard setting. Each crystal was relaxed beforehand in r²SCAN+rVV10 in VASP. The learned potential PET-MAD ranked its faces and endings, and with D3 chose the arrangement, and but for magnetic metals and some other magnets set the film's thinning and inner displacements and each slab's far face, which DFT holds as they are. r²SCAN+rVV10 in our DFT code (PAW, 480 eV, dipole correction) relaxed up to 6 Å on each side of the interface, and the same atoms of each slab alone, for up to three pairs of endings. The values are those of the pair with the highest work of separation less the cost of its two cuts, which is the potential's less what the bare slabs gain in DFT.", "check_against_measurements": {"summary": "The works were compared with published values for 30 pairs. The 6 pairs of solid elements, whose values rest on estimated surface energies, were 0.27 J/m² off (root mean square), but the 24 of a metal on a carbide, nitride or boride, mostly measured as liquid drops and then raised by 28% (the median by which the solid metals' calculated surface energies exceed their liquids' measured surface tensions), were 1.3 J/m² too high on average, and their differences hardly beat predicting none (1.15 against 1.26 J/m²). The work functions of 41 faces, nearly all of elements, were 0.31 eV off, and 0.11 eV too low on average. Works between other compounds, and the distance, are unchecked. About a fifth of the library was added after this comparison: most of its magnets, ordered alloys and semimetals, every crystal of over 24 atoms, and those with Pr, Nd or a noble gas.", "properties": {"work of separation": {"bar": "missed, with an error in a change of 1.18 J/m², against a bar of 0.45 and 1.44 for predicting no change", "least_change_taken_as_resolved": "1.45 J/m²"}, "contact potential": {"bar": "missed, with an error in a change of 0.41 eV, against a bar of 0.30 and 0.82 for predicting no change", "least_change_taken_as_resolved": "0.45 eV"}}}, "warnings": ["Nothing tests how far the two crystals would react in time, or whether this interface could be grown. Other faces, endings or oxygen contents can give very different values."], "substrate": {"formula": "PaN", "space_group": "Fm-3m", "lattice_lengths_A": [4.935, 4.935, 4.935], "face": "(111)", "cells_in_the_ending": 1, "outer_planes_before_relaxing": "Pa, N at 1.4 Å, Pa at 2.8 Å", "on_the_relaxed_bare_face": "each element's outermost atom lies at a depth of 0.0 Å for Pa and 1.3 Å for N", "bare_work_function_eV": 3.25}, "film": {"formula": "Rh2P", "space_group": "Fm-3m", "lattice_lengths_A": [5.498, 5.498, 5.498], "face": "(111)", "cells_in_the_ending": 1, "outer_planes_before_relaxing": "Rh, P at 0.8 Å, Rh at 1.6 Å", "on_the_relaxed_bare_face": "each element's outermost atom lies at a depth of 0.0 Å for Rh and 0.6 Å for P", "note": "The lattice lengths are the unstrained crystal's, and the bare levels the strained film's.", "bare_work_function_eV": 4.77}, "fit": "3 cells of Rh₂P(111) on 4 of PaN(111), with [11-2] along [10-1], in 42.2 Å² and 76 atoms; the film is strained by +3.6% and +3.6% in the plane and −3.9% along its normal", "values": {"work_of_separation_J_per_m2": 4.44, "shortest_distance_across_A": 2.46, "contact_potential_eV": 1.52}, "standard_errors": {}, "definitions": {"work_of_separation_J_per_m2": "The energy to part the interface into two relaxed slabs, with the film still strained.", "shortest_distance_across_A": "The shortest distance between an atom of the substrate and one of the film.", "contact_potential_eV": "The film's work function less the substrate's, on the bare faces that join."}, "search": ["the learned potential PET-MAD, with D3's dispersion, relaxed 32 placings of 2 pairs of endings, and has a work of separation of 4.73 J/m² for this one", "PaN ends, before relaxing and in one cell of its face, in Pa, N at 1.4 Å, Pa at 2.8 Å", "Rh₂P ends, before relaxing and in one cell of its face, in Rh, P at 0.8 Å, Rh at 1.6 Å"], "other_endings": [], "bonding": "shortest distance across 2.46 Å (Rh–Pa, the film's atom first); contacts within 1.17 times their covalent radii and 0.7 Å of both atoms' shortest: Rh–Pa 14.2 per nm² at 2.46–3.03 Å, P–Pa 2.4 per nm² at 2.85 Å", "structure": {"cell_A": [[6.98, 0.0, 0.0], [-3.49, 6.045, 0.0], [0.0, 0.0, 38.4]], "symbols": "N Pa N Pa N Pa N Pa N Pa N Pa N Pa N Pa N Pa N Pa N Pa N Pa N Pa N Pa N Pa N Pa N Pa N Pa N Pa N Pa Rh P Rh Rh P Rh Rh P Rh Rh P Rh Rh P Rh Rh P Rh Rh P Rh Rh P Rh Rh P Rh Rh P Rh Rh P Rh Rh P Rh", "substrate_atoms": 40, "positions_from_the_learned_potential_A": [[3.49, 6.03, 6.74], [0.0, 2.0, 7.61], [1.74, 1.0, 9.26], [-3.48, 6.04, 10.59], [0.0, 2.01, 12.04], [1.74, 1.01, 13.46], [6.97, 0.01, 14.88], [0.0, 2.02, 16.33], [1.73, 1.1, 17.75], [-0.0, 0.01, 19.08], [5.24, 3.01, 6.74], [-1.74, 5.02, 7.61], [-0.0, 4.02, 9.26], [-1.73, 3.02, 10.59], [-1.74, 5.04, 12.04], [0.0, 4.03, 13.46], [5.22, 3.03, 14.88], [-1.74, 5.03, 16.33], [-0.01, 4.04, 17.76], [-1.66, 2.89, 19.19], [0.0, 6.03, 6.74], [3.49, 2.0, 7.61], [5.23, 1.0, 9.26], [0.01, 6.04, 10.59], [3.49, 2.01, 12.04], [5.23, 1.01, 13.46], [3.48, 0.01, 14.88], [3.49, 2.02, 16.32], [5.15, 0.97, 17.74], [-0.17, 6.04, 19.19], [1.75, 3.01, 6.74], [1.75, 5.02, 7.61], [3.49, 4.02, 9.26], [1.76, 3.02, 10.59], [1.74, 5.04, 12.04], [3.49, 4.03, 13.46], [1.73, 3.02, 14.88], [1.74, 5.04, 16.32], [3.54, 4.0, 17.74], [1.81, 3.17, 19.18], [-1.17, 2.04, 31.66], [-0.01, 4.06, 31.03], [-2.34, 4.06, 30.25], [-0.01, 4.06, 28.71], [-2.34, 4.06, 27.96], [-1.17, 2.04, 27.23], [-2.34, 4.06, 25.67], [-1.19, 2.06, 24.94], [-0.01, 4.06, 24.18], [-1.19, 2.06, 22.64], [-0.01, 4.05, 21.86], [-2.36, 4.11, 21.26], [2.32, 4.06, 31.66], [-0.01, 0.03, 31.03], [4.64, 0.03, 30.25], [-0.01, 0.03, 28.71], [4.64, 0.03, 27.96], [2.32, 4.06, 27.23], [4.64, 0.03, 25.67], [2.31, 4.04, 24.94], [-0.01, 0.03, 24.21], [2.31, 4.03, 22.64], [-0.01, 0.02, 21.97], [4.71, 0.02, 21.27], [2.32, 0.03, 31.66], [3.48, 2.04, 31.03], [1.15, 2.04, 30.25], [3.48, 2.04, 28.71], [1.15, 2.05, 27.96], [2.32, 0.03, 27.23], [1.15, 2.04, 25.67], [2.34, 0.03, 24.94], [3.48, 2.04, 24.17], [2.34, 0.02, 22.64], [3.48, 2.04, 21.82], [1.12, 1.99, 21.27]], "relaxed_positions_A": [[3.49, 6.03, 6.74], [0.0, 2.0, 7.61], [1.74, 1.0, 9.26], [-3.48, 6.04, 10.59], [0.0, 2.01, 12.04], [1.74, 1.01, 13.46], [6.98, 0.0, 14.88], [0.01, 2.02, 16.31], [1.75, 1.08, 17.75], [-0.0, 0.0, 19.1], [5.24, 3.01, 6.74], [-1.74, 5.02, 7.61], [-0.0, 4.02, 9.26], [-1.73, 3.02, 10.59], [-1.74, 5.04, 12.04], [0.0, 4.03, 13.46], [5.24, 3.03, 14.89], [-1.75, 5.03, 16.31], [0.0, 4.03, 17.72], [-1.65, 2.92, 19.16], [0.0, 6.03, 6.74], [3.49, 2.0, 7.61], [5.23, 1.0, 9.26], [0.01, 6.04, 10.59], [3.49, 2.01, 12.04], [5.23, 1.01, 13.46], [3.49, -0.0, 14.89], [3.49, 2.02, 16.31], [5.17, 0.98, 17.75], [-0.14, 6.02, 19.16], [1.75, 3.01, 6.74], [1.75, 5.02, 7.61], [3.49, 4.02, 9.26], [1.76, 3.02, 10.59], [1.74, 5.04, 12.04], [3.49, 4.03, 13.46], [1.74, 3.02, 14.89], [1.74, 5.04, 16.31], [3.55, 3.99, 17.75], [1.79, 3.16, 19.16], [-1.16, 2.02, 31.6], [-0.0, 4.04, 30.96], [-2.33, 4.04, 30.18], [-0.0, 4.04, 28.64], [-2.33, 4.04, 27.9], [-1.17, 2.02, 27.16], [-2.33, 4.03, 25.6], [-1.17, 2.04, 24.88], [-0.0, 4.04, 24.11], [-1.17, 2.07, 22.55], [-0.01, 4.03, 21.75], [-2.41, 4.12, 21.18], [2.33, 4.04, 31.6], [-0.0, 0.01, 30.96], [4.65, 0.01, 30.18], [-0.0, 0.01, 28.64], [4.65, 0.01, 27.9], [2.32, 4.04, 27.16], [4.65, 0.01, 25.6], [2.31, 4.01, 24.88], [-0.0, 0.0, 24.16], [2.28, 4.0, 22.54], [-0.01, 0.0, 21.95], [4.77, 0.03, 21.18], [2.33, 0.01, 31.6], [3.49, 2.02, 30.96], [1.16, 2.02, 30.18], [3.49, 2.02, 28.64], [1.16, 2.03, 27.9], [2.32, 0.01, 27.16], [1.16, 2.02, 25.6], [2.35, 0.0, 24.88], [3.49, 2.02, 24.08], [2.37, -0.02, 22.55], [3.49, 2.02, 21.76], [1.12, 1.9, 21.17]], "largest_force_eV_per_A": 0.027}, "run_times": ["structure search with the learned potential PET-MAD and D3 (76 atoms): 161 s on 16 vCPUs (AMD EPYC).", "r²SCAN+rVV10 relaxation of a slab in our DFT code, 2 runs (40 to 76 atoms): 390 to 3,434 s each on 16 vCPUs (AMD EPYC, Intel Xeon).", "r²SCAN+rVV10 single point of a slab in our DFT code, 2 runs (40 to 76 atoms): 156 to 1,084 s each on 16 vCPUs (AMD EPYC, Intel Xeon).", "r²SCAN+rVV10 relaxation of a slab in our DFT code (36 atoms): 56 s on 16 vCPUs (AMD EPYC).", "r²SCAN+rVV10 single point of a slab in our DFT code (36 atoms): 26 s on 16 vCPUs (AMD EPYC)."]}